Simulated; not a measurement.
{"formula": "Ca2Ir12P7", "space_group": "P-3", "property": "Bader charges", "method": {"name": "r²SCAN, with Bader's analysis of the density", "program": "our DFT code", "known_error": "In our tests on over 100 crystals, our DFT code's and VASP's mean charges of an element differed by 0.01 e in the median, and by about 0.3 e at most, in perchlorates, where our DFT code's match a calculation with all the electrons."}, "notes": ["Sites are numbered by element in the order of the structure's list, and are given only where an element's atoms differ by 0.05 e or more.", "A Bader charge is not an oxidation state: in a salt it's usually smaller, and in an alloy it also counts how the atoms share the space.", "Our own script averages the atoms' charges, and gives any maximum of the density on a bond between two like atoms of a non-metal or metalloid to those atoms.", "Electrons between the atoms, as in an electride, count as an atom's unless the density has a maximum there.", "The values leave out spin–orbit coupling."], "caution": "The crystal's structure or ground state is in some doubt; see the notes after the results.", "values": {"mean_charges_e": {"Ca": 1.4, "Ir": -0.28, "P": 0.08}, "charges_of_unlike_sites_e": {"Ir1": -0.38, "Ir2": -0.18, "P1": 0.17, "P2": 0.06}, "mean_basin_volumes_Å3": {"Ca": 11.5, "Ir": 16.7, "P": 12.1}}, "structure": {"cell": {"a": 9.517, "c": 3.93}, "sites": [["Ca", "2d", "1/3", "2/3", 0.2476], ["Ir", "6g", 0.066, 0.4494, 0.7515], ["Ir", "6g", 0.1033, 0.2604, 0.257], ["P", "1a", 0, 0, 0], ["P", "6g", 0.125, 0.7143, 0.743]], "relaxed_in": "r²SCAN", "starting_structure": "a calculated one from the Materials Project"}, "ground_state": {"method": "r²SCAN", "program": "our DFT code", "energy_above_hull_meV_per_atom": 25, "magnetic_order": "none"}, "notes_on_the_results": {"notes": ["The remaining notes are on the crystal's structure and ground state.", "Learned potentials relaxed some other structures of this formula and put them higher, and DFT didn't calculate them, so one may still be lower."]}, "run_times": {"this_property": ["Our DFT code, r²SCAN single point with Bader charges (21 atoms, 375 k-points): 28 s on 16 vCPUs (AMD EPYC)."]}}